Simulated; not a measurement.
{"formula": "Cu3Zn(OH)6Cl2", "space_group": "R-3m", "property": "magnetic ground state among collinear orders", "method": {"name": "r²SCAN", "program": "dft", "known_error": "On insulators without a U in our tests, it told rightly whether a magnet has a net moment or is an antiferromagnet in 124 of 135, missed measured ordered moments by 0.4 μB on average, and gave an order to 9 of 22 that really have none. Its competing phases and elements may have used one too. Put on one zero, their energies agreed within 0.13 meV per atom in nine of ten, but about one magnetic run in fifty ended in another state."}, "notes": ["The moments are spins alone, and a site's is that within a sphere whose radius is about 0.4 of its atom's shortest bond."], "caution": "Some of these results are doubtful; see the notes after them.", "values": {"magnetic_order": "antiferromagnetic", "kind_of_order_is_decided_in_this_method": true, "net_moment_μB_per_formula_unit": 0.0, "site_moments_μB": {"Cu": [0.67, -0.67], "O": [0.06, -0.06, 0.0]}, "list_of_orders": [{"order": "spins opposed in 2/3 of the Cu–Cu pairs at 3.41 Å, 1/3 at 5.08 Å and 2/3 at 5.91 Å", "energy_meV_per_magnetic_atom": -24}, {"order": "the ground state's order (spins opposed in 2/3 of the Cu–Cu pairs at 3.41 Å, 1/3 at 5.08 Å and 1/3 at 5.91 Å)", "energy_meV_per_magnetic_atom": -24}, {"order": "spins opposed in 2/3 of the Cu–Cu pairs at 3.41 Å, 2/3 at 5.08 Å and 1/3 at 5.91 Å", "energy_meV_per_magnetic_atom": -23}, {"order": "spins opposed in 2/3 of the Cu–Cu pairs at 3.41 Å, 2/3 at 5.08 Å and 2/3 at 5.91 Å", "energy_meV_per_magnetic_atom": -23}, {"order": "parallel spins", "energy_meV_per_magnetic_atom": 0}]}, "structure": {"cell": {"a": 6.863, "c": 13.907}, "sites": [["Cu", "9d", 0.5, 0, 0.5], ["Zn", "3a", 0, 0, 0], ["O", "18h", 0.1265, 0.8735, 0.1067], ["H", "18h", 0.1319, 0.8681, 0.5888], ["Cl", "6c", 0, 0, 0.3112]], "relaxed_in": "r²SCAN", "starting_structure": "a measured one from the Crystallography Open Database"}, "measured": ["Measurements find no magnetic order, down to 0.05 K (quoted by Ono et al., arXiv:0811.3291, 2008)."], "ground_state": {"method": "r²SCAN", "program": "dft", "energy_above_hull_meV_per_atom": 0}, "notes_on_the_results": {"notes": ["By their coarse meshes of k-points, the list's energies can be several meV off.", "Learned potentials relaxed some other structures of this formula and put them higher, and DFT didn't calculate them, so one may still be lower.", "Spins are opposed in 2/3 of the Cu–Cu pairs at 3.43 Å. The spins form (110) layers 1.7 Å apart, two up and two down.", "This is the lowest state found from seven collinear starts. The list's distances and energies, per Cu, are from rougher runs with fewer k-points, on the structure relaxed from parallel spins. With the two compared states relaxed and with the full k-points, this state lies 27 meV per Cu below parallel spins. The order that is lowest in the list has no final run to set against this one, so the pattern of the opposed spins is in doubt. The list leaves out further states, from −0.2 up.", "By our own fit to the orders' energies, the Cu–Cu pairs at 3.41 Å favour opposed spins, yet this order has 1/3 of them parallel. So a non-collinear order, which this search leaves out, is likely to be lower on the undistorted crystal, although this order's distortion can make up for that.", "In its magnetic order, a distortion strains the crystal by up to 0.3% and shifts atoms by up to 0.02 Å, which is averaged out in the structure that is given.", "Without a U, the gap in r²SCAN of a compound with moments on an open d shell can be several times too narrow."]}}